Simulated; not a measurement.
{"formula": "La6Sb2Te3S", "space_group": "C2/m", "property": "electric field gradients and quadrupole couplings", "method": {"name": "r²SCAN+rVV10", "program": "dft", "known_error": "In our tests on 74 crystals, 83 quadrupole couplings of various elements lay typically 10% from the measured ones, and within 25% four times in five, though small ones can be far off."}, "notes": ["The gradients are for atoms at rest. Vzz is the tensor's principal value of largest size. A coupling is the size of eQVzz/h, for the isotope's tabulated quadrupole moment Q (Stone, IAEA, INDC(NDS)-0833, 2021). A site's number counts its element's sites in the structure's order.", "Spin–orbit coupling is left out, which can move the gradients at and beside Sb and Te. In our tests it moved some heavy elements' by next to nothing, and Bi's in Bi₂Se₃ by over half."], "structure": {"cell": {"a": 19.781, "b": 4.503, "c": 9.08, "beta": 104}, "sites": [["La", "4i", 0.1531, 0, 0.5797], ["La", "4i", 0.1676, 0, 0.0791], ["La", "4i", 0.4995, 0, 0.7207], ["Sb", "4i", 0.3347, 0, 0.1683], ["Te", "2a", 0, 0, 0], ["Te", "4i", 0.3287, 0, 0.6638], ["S", "2c", 0, 0, 0.5]], "relaxed_in": "r²SCAN+rVV10", "starting_structure": "a calculated one from the Alexandria database"}, "values": {"sites": {"La1": {"Vzz_1e21_V_per_m2": 4.32, "asymmetry": 0.39, "isotope": "139La", "quadrupole_coupling_size_MHz": 21.5, "highest_NQR_line_MHz": 4.54}, "La2": {"Vzz_1e21_V_per_m2": 0.56, "asymmetry": 0.07, "isotope": "139La", "quadrupole_coupling_size_MHz": 2.78, "highest_NQR_line_MHz": 0.595}, "La3": {"Vzz_1e21_V_per_m2": -5.12, "asymmetry": 0.04, "isotope": "139La", "quadrupole_coupling_size_MHz": 25.5, "highest_NQR_line_MHz": 5.46}, "Sb": {"Vzz_1e21_V_per_m2": 1.57, "asymmetry": 0.46, "Vzz_axis": "at 71° to its shortest bond (to La)", "isotope": "121Sb", "quadrupole_coupling_size_MHz": 20.7, "highest_NQR_line_MHz": 5.97}, "Te1": {"Vzz_1e21_V_per_m2": -6.56, "asymmetry": 0.67}, "Te2": {"Vzz_1e21_V_per_m2": 3.19, "asymmetry": 0.55}, "S": {"Vzz_1e21_V_per_m2": -1.35, "asymmetry": 0.13, "isotope": "33S", "quadrupole_coupling_size_MHz": 2.26, "highest_NQR_line_MHz": 1.13}}}, "ground_state": {"method": "r²SCAN+rVV10", "program": "dft", "energy_above_hull_meV_per_atom": 27, "magnetic_order": "none"}, "notes_on_the_results": {"notes": ["By Löwdin's projections, Sb's p orbital along the axis of Vzz holds 1.30 electrons, and the two across it 1.29 each on average. These counts move charge from anions to cations, so they compare only between sites with like neighbours, and to about 0.03 electron. In our tests an imbalance of under 0.2 electron followed the gradient poorly.", "At La1, La2, La3, Te1, Te2 and S, a coarser mesh of k-points may change the gradient by up to a quarter, or by 0.04 × 10²¹ V/m² where it is small."]}, "run_times": {"this_property": ["r²SCAN+rVV10 single point with electric field gradients, 2 runs (12 atoms): 23 s (270 k-points) and 24 s (525 k-points) on 16 vCPUs (AMD EPYC).", "r²SCAN+rVV10 single point (12 atoms, 270 k-points): 30 s on 16 vCPUs (AMD EPYC).", "Together these used 21 vCPU-minutes."]}}